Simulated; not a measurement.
{"formula": "ScRhSn4", "space_group": "I4/mcm", "property": "Mössbauer parameters", "of": {"nucleus": "119Sn"}, "method": {"name": "r²SCAN", "program": "dft", "known_error": "In our tests its isomer shifts missed 27 measured ones by 0.12 mm/s on average, and its splittings were typically a quarter off, and too large for tin(II)."}, "notes": ["The parameters are for atoms at rest. Velocities are for the γ ray of 23.87 keV. The splitting has the sign of eQVzz, for the excited level's tabulated quadrupole moment Q of −132 mb (Stone, IAEA, INDC(NDS)-0833, 2021).", "The isomer shift is against CaSnO₃ or SnO₂, from the density at the nucleus by a straight line that is fitted to the measured shifts of 27 sites. How well it ranks similar crystals hasn't been tested.", "Spin–orbit coupling is left out, which can move the gradients at and beside Sn. In our tests it moved some heavy elements' by next to nothing, and Bi's in Bi₂Se₃ by over half.", "The remaining notes are on the crystal's structure and ground state.", "r²SCAN puts grey tin, the reference for Sn, about 0.1 eV per atom too far below white tin, the metal (against the real difference in Mehl et al., arXiv:2010.07168). So a metal's formation energy can be about 0.1 eV too high for each Sn atom, as our fit to measured intermetallics also finds, with a wide scatter. That changes its energy above the hull only where elemental Sn is a competing phase."], "structure": {"cell": {"a": 6.442, "c": 13.135}, "sites": [["Sc", "4a", 0, 0, 0.25], ["Rh", "4c", 0, 0, 0], ["Sn", "16l", 0.1677, 0.6677, 0.1104]], "relaxed_in": "r²SCAN", "starting_structure": "a calculated one from the Alexandria database"}, "values": {"sites": {"Sn": {"isomer_shift_mm_per_s": 2.16, "quadrupole_splitting_mm_per_s": -1.14, "Vzz_1e21_V_per_m2": 13.8, "asymmetry": 0.03, "Vzz_axis": "at right angles to c (towards a neighbouring Sn)"}}}, "ground_state": {"method": "r²SCAN", "program": "dft", "energy_above_hull_meV_per_atom": 92, "magnetic_order": "none"}, "notes_on_the_results": {"notes": ["By Löwdin's projections, Sn's valence shell holds 1.48 s and 2.65 p electrons, of which the p orbital along the axis of Vzz holds 0.78 electrons, and the two across it 0.94 each on average. These counts move charge from anions to cations, so they compare only between sites with like neighbours, and to about 0.03 electron. In our tests an imbalance of under 0.2 electron followed the gradient poorly. In a few test crystals an s electron was worth about +3.6 mm/s of shift, and a p electron −0.4."]}, "run_times": {"this_property": ["r²SCAN single point with electric field gradients (12 atoms, 800 k-points): 13 s on 16 vCPUs (Intel Xeon).", "r²SCAN single point with electric field gradients (12 atoms, 392 k-points): 28 s on 4 vCPUs (Intel Xeon).", "r²SCAN single point (12 atoms, 392 k-points): 39 s on 4 vCPUs (Intel Xeon).", "Together these used 7.9 vCPU-minutes."]}}